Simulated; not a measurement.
{"formula": "Rh2Zn5", "space_group": "R-3m", "property": "orbital make-up of the electronic states", "method": {"name": "r²SCAN, with Löwdin's projections of the states", "program": "our DFT code", "known_error": "In our tests on 61 crystals, our DFT code and VASP agreed within 0.05 eV on a centre and 1 point on a share nine times in ten, but another choice of orbitals often changes a share by 10 to 60% of itself, and typically moves a centre by 0.1 eV, or by 0.3 for an early metal's d and 0.7 for a metal's p."}, "notes": ["Our DFT code projects the states on free atoms' orbitals, made orthogonal by Löwdin's method, and our own script averages over energy, so counts and shares are approximate.", "A shell's centre is the mean energy of the middle 80% of its filled states, over all its element's atoms, and its marks are the means around their 10% and 90% points. Its count includes its share of the bonds, so a formally empty shell has one too.", "In our tests against measurement (in arXiv:1505.05245 and arXiv:2007.11150), r²SCAN put the d states of Zn and Cd 1.6 to 3.2 eV too high.", "Energies are from the Fermi level, and states are counted down to −12 eV, or −17 for Zn 3d. A shell may have gaps between its marks, so its centre is a mean and needn't be a level. Weight in a distant band can pull a mark far out, and the centre too.", "Densities of states are of both spins, and are converged to about 5%, except beside narrow peaks and in dips. Those at the Fermi level are averaged over about 0.1 eV, so beside a steep edge they take in its tail."], "caution": "Some of these results are doubtful; see the notes after them.", "structure": {"cell": {"a": 4.21, "c": 18.726}, "sites": [["Rh", "6c", 0, 0, 0.2783], ["Zn", "3a", 0, 0, 0], ["Zn", "6c", 0, 0, 0.1387], ["Zn", "6c", 0, 0, 0.4184]], "relaxed_in": "r²SCAN", "starting_structure": "a calculated one from the Alexandria database"}, "values": {"filled_shells": {"Rh 4d": {"electrons_per_atom": 8.9, "centre_eV": -2.45, "lower_mark_eV": -5.1, "upper_mark_eV": -1.2}, "Zn 3d": {"electrons_per_atom": 10.0, "centre_eV": -7.5, "lower_mark_eV": -8.1, "upper_mark_eV": -6.9}}, "states_at_the_fermi_level_per_eV_per_atom": 0.2, "mean_states_per_eV_per_atom_in_ranges_from_the_fermi_level": {"−1.5 to 0 eV": 0.48, "−0.3 to 0 eV": 0.22, "0 to 0.3 eV": 0.2, "0 to 1.5 eV": 0.29}, "shares_at_the_fermi_level_percent": {"Rh 4d": 34, "Zn 3d": 2, "the rest": 64}, "states_at_the_fermi_level_per_eV_per_atom_of_its_element": {"Rh 4d": 0.24, "Zn 3d": 0.007}}, "ground_state": {"method": "r²SCAN", "program": "our DFT code", "energy_above_hull_meV_per_atom": 49, "magnetic_order": "none"}, "notes_on_the_results": {"notes": ["Within 1.5 eV of the Fermi level the density of states, per eV and atom and averaged over about 0.1 eV, is highest (1.18) at the lower end of that range. Within 1.5 eV of the Fermi level it is lowest (0.19) at +0.30 eV.", "The rest of the states lies in shells that aren't named, such as most elements' outer s, or in no orbital, as between the atoms. At the Fermi level it is so large that the named shells are a poor description. Most metals' empty p shells aren't projected on, so their neighbours' counts and shares take in part of that weight.", "The remaining notes are on the crystal's structure and ground state.", "The crystal's relaxation began in space group C2/c with 14 atoms in the primitive cell, and ended within 0.03 Å of the higher symmetry of space group R-3m.", "The crystal lies 49 meV per atom above another structure of this formula, one built by analogy with a form of Rh₂Cd₅, in space group Pbam."]}, "run_times": {"this_property": ["Our DFT code, r²SCAN single point with density of states (7 atoms, 11×11×11 k-mesh, 19×19×19 k-mesh for the density of states): 15 s on 16 vCPUs (AMD EPYC)."]}}